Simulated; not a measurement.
{"formula": "FeGeSbO6", "space_group": "P4_2nm", "property": "a calculation that gave no result", "of": {"calculation": "magnetocrystalline anisotropy", "settings": {"functional": "r2SCAN", "self-consistent": false}}, "method": {"name": "magnetocrystalline anisotropy, for the crystal as relaxed in r²SCAN+U (U = 2.5 eV on Fe)", "program": "dft"}, "notes": ["The remaining notes are on the crystal's structure and ground state.", "In our tests on oxides, the gap in r²SCAN with a U missed measured ones by 0.5 eV on average, and was about as often too wide as too narrow.", "r²SCAN+U can choose the wrong magnetic order, or give one to a crystal that really has none."], "structure": {"cell": {"a": 4.569, "c": 9.025}, "sites": [["Fe", "2a", 0, 0, 0], ["Ge", "2a", 0, 0, 0.3323], ["Sb", "2a", 0, 0, 0.6668], ["O", "4c", 0.1918, 0.1918, 0.1741], ["O", "4c", 0.1893, 0.1893, 0.4936], ["O", "4c", 0.2037, 0.2037, 0.8306]], "relaxed_in": "r²SCAN+U (U = 2.5 eV on Fe)", "starting_structure": "a guess, made by putting other elements into another crystal's structure, and relaxing or resizing it with learned potentials"}, "ground_state": {"method": "r²SCAN+U", "program": "dft", "energy_above_hull_meV_per_atom": 8, "magnetic_order": "antiferromagnetic"}, "notes_on_the_results": {"notes": ["The anisotropy is not settled, since the spins' response to spin–orbit coupling comes out unstable. An unstable response may be the method's fault, or the calculated collinear order may be no minimum."]}, "run_times": {"this_calculation": ["r²SCAN single point with force-theorem magnetic anisotropy, stopped by an error, 3 runs (36 atoms, 45 k-points, spin-polarised): 1.8 to 2.9 min each on 16 vCPUs (AMD EPYC), summing to 7.0 min."]}}